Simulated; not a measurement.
{"formula": "C30H20Cu4N2O16", "space_group": "P-1", "property": "band gap and magnetic moments under pressure", "method": {"name": "r²SCAN+rVV10, from cells of slightly less and more volume with the shape and atoms relaxed, at 0 K", "program": "dft", "known_error": "In our tests of r²SCAN on nine mostly stiff crystals without moments, the gap's dE/d ln V was on average 1.0 eV from the measured one and its dE/dP 7 meV per GPa, though a soft crystal's error per GPa can be many times that, and those tests say nothing of a magnet's slopes."}, "notes": ["The remaining notes are on the crystal's structure and ground state.", "r²SCAN binds monovalent Cu in oxides too weakly against divalent Cu and the metal, by about 0.1 eV for each Cu atom in our test against measurement. So it makes Cu₂O unstable against CuO and Cu, though the real one is stable.", "Without a U, the gap in r²SCAN+rVV10 of a compound with moments on an open d shell can be several times too narrow.", "r²SCAN+rVV10 can choose the wrong magnetic order, or give one to a crystal that really has none."], "caution": "Some of these results are doubtful; see the notes after them.", "structure": {"cell": {"a": 8.124, "b": 9.942, "c": 10.772, "alpha": 63.18, "beta": 72.64, "gamma": 76.49}, "sites": [["N", "2i", 0.1788, 0.3154, 0.2667], ["H", "2i", 0.0088, 0.1561, 0.398], ["H", "2i", 0.0632, 0.1178, 0.8893], ["H", "2i", 0.1213, 0.1402, 0.7108], ["H", "2i", 0.127, 0.7219, 0.4357], ["H", "2i", 0.2175, 0.624, 0.3004], ["H", "2i", 0.2417, 0.6418, 0.967], ["H", "2i", 0.2691, 0.0389, 0.5735], ["H", "2i", 0.3343, 0.4862, 0.1469], ["H", "2i", 0.381, 0.9006, 0.9397], ["H", "2i", 0.4583, 0.6013, 0.5677], ["Cu", "2i", 0.32, 0.1941, 0.156], ["Cu", "2i", 0.4967, 0.8651, 0.1421], ["C", "2i", 0.0248, 0.67, 0.5265], ["C", "2i", 0.0354, 0.4623, 0.4506], ["C", "2i", 0.0504, 0.2602, 0.3809], ["C", "2i", 0.0741, 0.0609, 0.8205], ["C", "2i", 0.1046, 0.9789, 0.162], ["C", "2i", 0.1662, 0.5202, 0.3293], ["C", "2i", 0.2327, 0.4445, 0.2413], ["C", "2i", 0.2528, 0.8494, 0.7805], ["C", "2i", 0.2807, 0.6927, 0.852], ["C", "2i", 0.2923, 0.9174, 0.6325], ["C", "2i", 0.3538, 0.6027, 0.7764], ["C", "2i", 0.3673, 0.8269, 0.5569], ["C", "2i", 0.3832, 0.4342, 0.8589], ["C", "2i", 0.4002, 0.67, 0.6276], ["C", "2i", 0.4037, 0.9025, 0.3975], ["O", "2i", 0.1244, 0.1161, 0.1127], ["O", "2i", 0.1947, 0.9283, 0.8647], ["O", "2i", 0.2171, 0.866, 0.1983], ["O", "2i", 0.316, 0.0292, 0.3457], ["O", "2i", 0.3481, 0.3886, 0.9929], ["O", "2i", 0.4427, 0.3537, 0.7891], ["O", "2i", 0.5147, 0.8338, 0.329], ["O", "2i", 0.4953, 0.9118, 0.944]], "relaxed_in": "r²SCAN+rVV10", "starting_structure": "a measured one from the Crystallography Open Database"}, "values": {"gap_slope_with_pressure_meV_per_GPa": 36.9, "gap_slope_with_log_volume_eV": -0.99, "least_direct_gap_slope_with_log_volume_eV": -0.97, "log_moment_slope_with_log_volume": 0.05, "hydrostatic_bulk_modulus_GPa": 26.7}, "ground_state": {"method": "r²SCAN+rVV10", "program": "dft", "energy_above_hull_meV_per_atom": 224, "band_gap_eV": 1.45, "magnetic_order": "antiferromagnetic"}, "notes_on_the_results": {"notes": ["With 2% less and more volume (steps of 0.02 in ln V), and the shape and atoms relaxed, in the same magnetic order, the pressure changes by +0.58 and −0.49 GPa, which is a bulk modulus of 26.7 GPa. Each 1% of volume changes a by 0.73%, b by 0.25% and c by 0.23%, and the angles too.", "The r²SCAN+rVV10 gap changes by +17 meV when squeezed and by −22 meV when stretched, so dE/d ln V is −0.99 eV and dE/dP is 36.9 meV per GPa.", "The gap stays direct, so the least direct gap has nearly the same slope.", "The integral of the spin density's size, which is 0.06 μB per atom, changes by −0.12% when squeezed and by +0.09% when stretched, so d ln m/d ln V is 0.05.", "A slope of under 1 eV in the volume is within the method's error, so even its sign is unsure."]}, "run_times": {"this_property": ["r²SCAN+rVV10 relaxation in a fixed cell, 11 runs (144 atoms, 36 k-points, spin-polarised): from 5.5 min (6 steps) to 17 min (9 steps) on 16 vCPUs (Intel Xeon), summing to 1.9 h.", "r²SCAN+rVV10 single point with band energies, 3 runs (144 atoms, 36 k-points, bands at 35 k-points, spin-polarised): 3.3 to 4.2 min each on 16 vCPUs (Intel Xeon), summing to 11 min.", "Together these used 33 vCPU-hours."]}}